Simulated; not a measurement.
{"series": "Loss of Cl from CoClₙ as a radical, in the gas", "what_changes": "the number of ligands, n", "about": "These values are gathered from the members' own records, and the series may have further members that aren't given here. A pair of members is compared in the methods that have both. The methods disagree on it if two put it in opposite orders, each by more than any stated margin, and it's otherwise too close to tell if one is within that margin. Signs are counted likewise. A percentage is null where the mean size is within the margin. Agreement between methods doesn't show that they're right.", "quantities": [{"quantity": "the reaction's enthalpy at 298 K, in kJ/mol", "methods_and_checks": ["Single points, in Gaussian bases, on PBE0-D3(BJ) structures, with shared vibrational and spin–orbit terms. CCSD(T) is in a triple-zeta basis, with MP2's correction to quadruple zeta. A member may never have been made. The check that follows covers only the members that are marked as within it. On 30 measured transition metals' bond enthalpies (nearly all to F, Cl or methyl, and none of them to Zr or Hf), ωB97M-V is off by a mean of 18 kJ/mol (4.8%), and passes the marks that were set beforehand."], "members": [{"member": "CoCl3", "note": "It's within the check. CCSD(T) is unsure for CoCl3, whose T1 diagnostic is 0.059.", "ωB97M-V": 156.4, "PBE0-D3(BJ)": 187.7, "r²SCAN-D4": 244.1, "ωB97M(2)": 188.1, "CCSD(T)": 181.1}, {"member": "CoCl2", "note": "It's within the check. CCSD(T) is unsure for CoCl, whose T1 diagnostic is 0.065.", "ωB97M-V": 410.1, "PBE0-D3(BJ)": 417.9, "r²SCAN-D4": 425.8, "ωB97M(2)": 404.0, "CCSD(T)": 427.7}, {"member": "CoCl", "note": "It's within the check. ωB97M-V's reaction energy is 32 kJ/mol above CCSD(T)'s 322 (both electronic), so the main value is unsure. CCSD(T) is unsure for CoCl, whose T1 diagnostic is 0.065.", "ωB97M-V": 349.8, "PBE0-D3(BJ)": 353.1, "r²SCAN-D4": 381.0, "ωB97M(2)": 361.0, "CCSD(T)": 317.6}], "agreement": {"margin": 4.0, "all methods": {"on_each_member's_sign": {"agree": 3, "disagree": 0}, "on_each_pair's_order": {"agree": 3, "disagree": 0}}, "PBE0-D3(BJ) against ωB97M-V": {"on_each_member's_sign": {"agree": 3, "disagree": 0}, "on_each_pair's_order": {"agree": 3, "disagree": 0}, "mean_difference": 14.1, "mean_absolute_difference_as_percent_of_the_mean_size": 4.6, "mean_absolute_difference_in_changes_between_members_as_percent_of_their_mean_size": 11.0}, "r²SCAN-D4 against ωB97M-V": {"on_each_member's_sign": {"agree": 3, "disagree": 0}, "on_each_pair's_order": {"agree": 3, "disagree": 0}, "mean_difference": 44.9, "mean_absolute_difference_as_percent_of_the_mean_size": 14.7, "mean_absolute_difference_in_changes_between_members_as_percent_of_their_mean_size": 28.4}, "ωB97M(2) against ωB97M-V": {"on_each_member's_sign": {"agree": 3, "disagree": 0}, "on_each_pair's_order": {"agree": 3, "disagree": 0}, "mean_difference": 12.3, "mean_absolute_difference_as_percent_of_the_mean_size": 5.3, "mean_absolute_difference_in_changes_between_members_as_percent_of_their_mean_size": 14.9}, "CCSD(T) against ωB97M-V": {"on_each_member's_sign": {"agree": 3, "disagree": 0}, "on_each_pair's_order": {"agree": 3, "disagree": 0}, "mean_difference": 3.37, "mean_absolute_difference_as_percent_of_the_mean_size": 8.1, "mean_absolute_difference_in_changes_between_members_as_percent_of_their_mean_size": 22.4}}}, {"quantity": "the length of the bond that breaks, in Å", "methods_and_checks": ["Relaxed in PBE0-D3(BJ), in the DFT code. On 33 measured gas-phase bond lengths, PBE0-D3(BJ) is off by a mean of 0.009 Å (0.5%), and passes the marks that were set beforehand."], "members": [{"member": "CoCl3", "PBE0-D3(BJ)": 2.083}, {"member": "CoCl2", "PBE0-D3(BJ)": 2.078}, {"member": "CoCl", "PBE0-D3(BJ)": 2.074}]}]}